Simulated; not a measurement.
{"formula": "K2LiCuCl6", "space_group": "P2_1/c", "property": "refractive index and optical absorption", "method": {"name": "r²SCAN+rVV10 by independent particles, moved to HSE06's gap, without excitons, local fields, phonons or spin–orbit coupling", "program": "dft"}, "notes": ["The onsets share the error of HSE06's gap. In our one test on a compound with trivalent Cu, Ag or Au, the mixed-valent AgO, HSE06's gap was a few tenths of an eV narrower than the measured one, though it often overstates other metals' gaps between d levels."], "caution": "Some of these results are doubtful; see the notes after them.", "structure": {"cell": {"a": 7.349, "b": 6.726, "c": 11.483, "beta": 124.32}, "sites": [["K", "4e", 0.2332, 0.0296, 0.7362], ["Li", "2a", 0, 0, 0], ["Cu", "2d", 0.5, 0, 0.5], ["Cl", "4e", 0.1645, 0.25, 0.9629], ["Cl", "4e", 0.2983, 0.7593, 0.9787], ["Cl", "4e", 0.3452, 0.0007, 0.2713]], "relaxed_in": "r²SCAN+rVV10", "starting_structure": "a calculated one from the Alexandria database"}, "values": {"refractive_index_at_long_wavelengths": 2.25, "electronic_permittivity": 5.08, "refractive_index_at_589_nm": 3.54, "refractive_index_at_589_nm_by_polarisation": {"along b": 3.53, "at 22° from a": 2.1, "at 13° from c": 4.64}, "birefringence_at_long_wavelengths": 0.427, "birefringence_at_589_nm": 2.542, "abbe_number": null, "onset_of_direct_absorption_at_1_per_μm_eV": 1.57, "onset_above_band_gap_eV": 0.09, "onset_of_direct_absorption_at_10_per_μm_eV": 1.9, "direct_absorption_at_589_nm_per_μm": 58, "efficiency_of_an_ideal_solar_cell_0.5_μm_thick_by_direct_absorption_percent": 28.7}, "ground_state": {"method": "r²SCAN+rVV10", "program": "dft", "energy_above_hull_meV_per_atom": 47, "magnetic_order": "none"}, "notes_on_the_results": {"notes": ["The shift to HSE06's gap, of 0.87 eV, is probably set by d or f levels. It would then be false for the other transitions, and this spectrum far from the real one.", "Every transition is moved up by 0.87 eV, which makes the least direct gap 1.50 eV, as in HSE06. The band gap in HSE06 is 1.48 eV, and without phonons nothing is absorbed between the two.", "The transition across r²SCAN+rVV10's least direct gap, at Γ, is forbidden or nearly so: its Kane energy 2|p|²/m is under 0.01 eV. No transition at that point up to 3.0 eV higher has a mean Kane energy of 1 eV.", "The polarisations' onsets lie close together: their spread, from where one reaches 1 per μm to where all do, is 0.05 eV.", "Up to 9 eV, the mean ε₂, smoothed by 0.1 eV, has peaks of 13 at 2.1 eV and 2.7 at 4.6 eV.", "Light of 589 nm lies above the direct gap, so the index there is the real part of a complex one, which we haven't tested and which can change fast with the wavelength. The mean index doesn't rise from 656 nm to 486, where it is 3.69 and 0.66, so it has no Abbe number.", "Sunlight (AM1.5G) offers 29.8 mA/cm² above the band gap of 1.48 eV, of which a film 500 nm thick on a mirror, with no reflection at its front, absorbs 26.5. With only the radiative loss of a perfect absorber with that gap, a film's efficiency would be 28.7%. That is as uncertain as the absorption near the edge.", "The shift exceeds the gap that it corrects, so the strength of the absorption near the edge is uncertain.", "If this gap lies between the filled and the empty d levels of Cu, HSE06 may overstate it, since in pyrite it sets such levels over 1 eV farther apart than GW does (Zhang and Jiang, 2021, Front. Chem. 9, 747972). The onsets would then be too high, and the index too low.", "In hindsight, the test on AgO probably shows no error of HSE06's.", "The remaining notes are on the crystal's structure and ground state.", "At its size, the gap in r²SCAN+rVV10 is typically 20 to 40% too narrow, by our tests, and can be under half the real one."], "on_the_method": {"known_error": "In our test on pyrite, in which so large a shift was set by d levels, this method put the edge of absorption over 1 eV too high."}}, "run_times": {"this_property": ["HSE06 single point with band energies (20 atoms, 32 k-points, bands at 1 k-point): 18 s on 32 vCPUs (AMD EPYC).", "r²SCAN+rVV10 single point with independent-particle optics (20 atoms, 72 k-points, 36-point k-mesh for the optics, 169 bands, k·p interpolation between the k-points): 28 s on 16 vCPUs (AMD EPYC).", "r²SCAN+rVV10 single point with independent-particle optics (20 atoms, 72 k-points, 1 k-point for the optics, 30 empty bands): 14 s on 16 vCPUs (AMD EPYC).", "Together these used 21 vCPU-minutes."]}}